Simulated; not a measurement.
{"material": "amorphous Al₀.₇Sc₀.₃O₁.₂₉N₀.₁₄ on GaN", "family": "amorphous insulators on GaN and silicon carbide", "design": {"channel": "GaN", "host": "Al", "guest": "Sc", "share": 0.3, "nitrogen": 0.1}, "what": "one periodic stack of amorphous Al₀.₇Sc₀.₃O₁.₂₉N₀.₁₄ and GaN(0001), with two interfaces", "formula": "Al35Ga120Sc15H18N128O72", "method": "Quenched from the melt with the learned potential PET-MAD, and partly relaxed in r²SCAN with the channel's inner planes held. The barriers use this stack's line-up, HSE06 edges for the channel, and dielectric-dependent PBE0 edges for the vibrating glass. The channel is two mirrored halves, whose backs are capped with hydrogen and face each other across a gap.", "check_against_measurements": {"summary": "Barriers for holes were compared with 18 photoemission values from three groups, mostly of simple oxides on GaN. A change of insulator within one group's values was 0.63 eV off, against 1.03 eV for predicting no change, but among the metal oxides alone it was hardly better than predicting no change. Barriers for electrons failed the same check (1.6 eV off, no better than no change), and oxynitrides, the interface's own dipole and the other properties are unchecked.", "properties": {"barrier for holes": {"bar": "missed, with an error in a change of 0.63 eV, where 0.5 was allowed and predicting no change gives 1.03", "least_change_taken_as_resolved": "0.65 eV"}}, "failed": {"barrier for electrons": "an error in a change of 1.63 eV, against a bar of 0.50 and 1.60 for predicting no change"}}, "known_limit": "Against 12 measured cases on GaN and SiC, ten of this method's conduction edges were within about 0.8 eV, as often high as low. MgO's was about 3 eV too low, and that of an oxide of Al and Ti 1.5 eV too high. So a change in the barrier for electrons between insulators was no better than predicting none.", "caveats": ["By our own rule, a cell is partly crystallised if its cations' strongest Bragg peak is over half a perfect crystal's. Glassy ones have 0.15 to 0.4 of it, and some lie between.", "The hybrid's gaps of these glasses can miss those of real films by about 2 eV either way. Silica's is 9.9 eV against a measured 8.9 (Afanas'ev and Stesmans, 2000), and MgO's barriers on GaN are 2.3 eV for holes and 0.1 for electrons, against a measured 1.2 and 2.8 (Supardan and colleagues, 2019)."], "against_photoemission": "This very pair wasn't compared. In the check's Al₂O₃ on GaN, the insulator's conduction edge over the channel's valence edge is 0.13 eV above the median of 3 series of measurements (whose values span 0.8 eV), and the barrier for holes is within 0.1 eV of the median of 2 series of measurements (whose values span 0.8 eV). Nitrogen moves the valence edge, and this design may miss by another amount.", "quench_ps": 13.8, "partly_crystallised": false, "strongest_bragg_peak_of_the_cations": 0.227, "barriers_ev": {"electrons": 1.949, "holes": 0.869}, "r2scan_gap_at_one_k_point_ev": 1.98, "largest_force_left_ev_angstrom": 0.034, "structure_from_learned_potential": {"lattice_angstrom": [[9.567, 5.524, 0.0], [-9.567, 5.524, 0.0], [0.0, 0.0, 45.176]], "sites_fractional": [["Ga", 0.9949, 0.4922, 0.6216], ["Ga", 0.1589, 0.8244, 0.6225], ["Ga", 0.995, 0.9934, 0.6219], ["Ga", 0.1734, 0.3384, 0.6219], ["Ga", 0.3392, 0.6741, 0.6199], ["Ga", 0.3224, 0.1513, 0.6191], ["Ga", 0.5011, 0.501, 0.6191], ["Ga", 0.6693, 0.8317, 0.6188], ["Ga", 0.5017, 0.0015, 0.6209], ["Ga", 0.661, 0.3315, 0.6198], ["Ga", 0.8286, 0.6612, 0.6236], ["Ga", 0.8388, 0.1638, 0.6211], ["N", 0.1639, 0.6607, 0.6084], ["N", 0.3295, 0.9881, 0.6059], ["N", 0.1617, 0.1641, 0.6078], ["N", 0.3363, 0.5051, 0.6061], ["N", 0.504, 0.8372, 0.6058], ["N", 0.4911, 0.3262, 0.607], ["N", 0.6693, 0.665, 0.606], ["N", 0.8355, 0.9993, 0.6061], ["N", 0.6708, 0.1684, 0.6075], ["N", 0.8302, 0.4975, 0.6072], ["N", 0.9942, 0.8274, 0.6074], ["N", 0.0036, 0.3324, 0.6071], ["Ga", 0.1662, 0.6661, 0.5642], ["Ga", 0.3328, 0.9976, 0.5632], ["Ga", 0.1653, 0.1664, 0.564], ["Ga", 0.3334, 0.5006, 0.5633], ["Ga", 0.5005, 0.834, 0.563], ["Ga", 0.4987, 0.3323, 0.5633], ["Ga", 0.668, 0.6667, 0.5632], ["Ga", 0.8343, 0.0004, 0.5632], ["Ga", 0.6675, 0.1667, 0.5638], ["Ga", 0.8333, 0.5006, 0.5638], ["Ga", 0.9989, 0.8324, 0.5642], ["Ga", 0.0007, 0.3335, 0.5639], ["N", 0.0, 0.5, 0.5494], ["N", 0.1667, 0.8333, 0.5494], ["N", 0.0, 0.0, 0.5494], ["N", 0.1667, 0.3333, 0.5494], ["N", 0.3333, 0.6667, 0.5494], ["N", 0.3333, 0.1667, 0.5494], ["N", 0.5, 0.5, 0.5494], ["N", 0.6667, 0.8333, 0.5494], ["N", 0.5, 0.0, 0.5494], ["N", 0.6667, 0.3333, 0.5494], ["N", 0.8333, 0.6667, 0.5494], ["N", 0.8333, 0.1667, 0.5494], ["Ga", 0.0, 0.5, 0.5061], ["Ga", 0.1667, 0.8333, 0.5061], ["Ga", 0.0, 0.0, 0.5061], ["Ga", 0.1667, 0.3333, 0.5061], ["Ga", 0.3333, 0.6667, 0.5061], ["Ga", 0.3333, 0.1667, 0.5061], ["Ga", 0.5, 0.5, 0.5061], ["Ga", 0.6667, 0.8333, 0.5061], ["Ga", 0.5, 0.0, 0.5061], ["Ga", 0.6667, 0.3333, 0.5061], ["Ga", 0.8333, 0.6667, 0.5061], ["Ga", 0.8333, 0.1667, 0.5061], ["N", 0.1667, 0.6667, 0.4919], ["N", 0.3333, 1.0, 0.4919], ["N", 0.1667, 0.1667, 0.4919], ["N", 0.3333, 0.5, 0.4919], ["N", 0.5, 0.8333, 0.4919], ["N", 0.5, 0.3333, 0.4919], ["N", 0.6667, 0.6667, 0.4919], ["N", 0.8333, 1.0, 0.4919], ["N", 0.6667, 0.1667, 0.4919], ["N", 0.8333, 0.5, 0.4919], ["N", 0.0, 0.8333, 0.4919], ["N", 1.0, 0.3333, 0.4919], ["Ga", 0.1667, 0.6667, 0.4486], ["Ga", 0.3333, 1.0, 0.4486], ["Ga", 0.1667, 0.1667, 0.4486], ["Ga", 0.3333, 0.5, 0.4486], ["Ga", 0.5, 0.8333, 0.4486], ["Ga", 0.5, 0.3333, 0.4486], ["Ga", 0.6667, 0.6667, 0.4486], ["Ga", 0.8333, 1.0, 0.4486], ["Ga", 0.6667, 0.1667, 0.4486], ["Ga", 0.8333, 0.5, 0.4486], ["Ga", 0.0, 0.8333, 0.4486], ["Ga", 1.0, 0.3333, 0.4486], ["N", 0.0, 0.5, 0.4344], ["N", 0.1667, 0.8333, 0.4344], ["N", 0.0, 0.0, 0.4344], ["N", 0.1667, 0.3333, 0.4344], ["N", 0.3333, 0.6667, 0.4344], ["N", 0.3333, 0.1667, 0.4344], ["N", 0.5, 0.5, 0.4344], ["N", 0.6667, 0.8333, 0.4344], ["N", 0.5, 0.0, 0.4344], ["N", 0.6667, 0.3333, 0.4344], ["N", 0.8333, 0.6667, 0.4344], ["N", 0.8333, 0.1667, 0.4344], ["Ga", 0.0, 0.5, 0.3911], ["Ga", 0.1667, 0.8333, 0.3911], ["Ga", 0.0, 0.0, 0.3911], ["Ga", 0.1667, 0.3333, 0.3911], ["Ga", 0.3333, 0.6667, 0.3911], ["Ga", 0.3333, 0.1667, 0.3911], ["Ga", 0.5, 0.5, 0.3911], ["Ga", 0.6667, 0.8333, 0.3911], ["Ga", 0.5, 0.0, 0.3911], ["Ga", 0.6667, 0.3333, 0.3911], ["Ga", 0.8333, 0.6667, 0.3911], ["Ga", 0.8333, 0.1667, 0.3911], ["N", 0.1667, 0.6667, 0.3769], ["N", 0.3333, 1.0, 0.3769], ["N", 0.1667, 0.1667, 0.3769], ["N", 0.3333, 0.5, 0.3769], ["N", 0.5, 0.8333, 0.3769], ["N", 0.5, 0.3333, 0.3769], ["N", 0.6667, 0.6667, 0.3769], ["N", 0.8333, 1.0, 0.3769], ["N", 0.6667, 0.1667, 0.3769], ["N", 0.8333, 0.5, 0.3769], ["N", 0.0, 0.8333, 0.3769], ["N", 1.0, 0.3333, 0.3769], ["H", 0.3333, 1.0, 0.3544], ["H", 0.1667, 0.1667, 0.3544], ["H", 0.3333, 0.5, 0.3544], ["H", 0.5, 0.8333, 0.3544], ["H", 0.6667, 0.6667, 0.3544], ["H", 0.6667, 0.1667, 0.3544], ["H", 0.8333, 0.5, 0.3544], ["H", 0.0, 0.8333, 0.3544], ["H", 1.0, 0.3333, 0.3544], ["Ga", 0.0021, 0.5048, 0.9989], ["Ga", 0.1712, 0.8318, 0.0021], ["Ga", 0.0058, 0.0029, 0.996], ["Ga", 0.1721, 0.3393, 0.9985], ["Ga", 0.3496, 0.6707, 0.9994], ["Ga", 0.3345, 0.1675, 0.9996], ["Ga", 0.5037, 0.4977, 0.0011], ["Ga", 0.6715, 0.8433, 0.002], ["Ga", 0.5012, 0.0054, 0.0024], ["Ga", 0.6742, 0.3359, 0.0], ["Ga", 0.8321, 0.6705, 1.0], ["Ga", 0.8382, 0.1663, 0.9977], ["N", 0.1747, 0.6649, 0.0134], ["N", 0.3333, 0.0026, 0.0153], ["N", 0.1683, 0.1702, 0.0128], ["N", 0.3369, 0.4985, 0.0145], ["N", 0.5045, 0.841, 0.0159], ["N", 0.5036, 0.3302, 0.0147], ["N", 0.6655, 0.6709, 0.0146], ["N", 0.8436, 0.0053, 0.0139], ["N", 0.6737, 0.1686, 0.0138], ["N", 0.8367, 0.5054, 0.014], ["N", 0.0042, 0.8365, 0.0132], ["N", 0.0031, 0.337, 0.0121], ["Ga", 0.1678, 0.6657, 0.0571], ["Ga", 0.3333, 0.0008, 0.0581], ["Ga", 0.1664, 0.1668, 0.0565], ["Ga", 0.3334, 0.4994, 0.0575], ["Ga", 0.5002, 0.8337, 0.0583], ["Ga", 0.5003, 0.3325, 0.0576], ["Ga", 0.6663, 0.6671, 0.0577], ["Ga", 0.8357, 0.0015, 0.057], ["Ga", 0.6684, 0.1671, 0.0573], ["Ga", 0.8338, 0.5009, 0.0573], ["Ga", 0.0002, 0.8346, 0.0569], ["Ga", 0.0005, 0.3337, 0.0564], ["N", 0.0, 0.5, 0.0717], ["N", 0.1667, 0.8333, 0.0717], ["N", 0.0, 0.0, 0.0717], ["N", 0.1667, 0.3333, 0.0717], ["N", 0.3333, 0.6667, 0.0717], ["N", 0.3333, 0.1667, 0.0717], ["N", 0.5, 0.5, 0.0717], ["N", 0.6667, 0.8333, 0.0717], ["N", 0.5, 0.0, 0.0717], ["N", 0.6667, 0.3333, 0.0717], ["N", 0.8333, 0.6667, 0.0717], ["N", 0.8333, 0.1667, 0.0717], ["Ga", 0.0, 0.5, 0.115], ["Ga", 0.1667, 0.8333, 0.115], ["Ga", 0.0, 0.0, 0.115], ["Ga", 0.1667, 0.3333, 0.115], ["Ga", 0.3333, 0.6667, 0.115], ["Ga", 0.3333, 0.1667, 0.115], ["Ga", 0.5, 0.5, 0.115], ["Ga", 0.6667, 0.8333, 0.115], ["Ga", 0.5, 0.0, 0.115], ["Ga", 0.6667, 0.3333, 0.115], ["Ga", 0.8333, 0.6667, 0.115], ["Ga", 0.8333, 0.1667, 0.115], ["N", 0.1667, 0.6667, 0.1292], ["N", 0.3333, 1.0, 0.1292], ["N", 0.1667, 0.1667, 0.1292], ["N", 0.3333, 0.5, 0.1292], ["N", 0.5, 0.8333, 0.1292], ["N", 0.5, 0.3333, 0.1292], ["N", 0.6667, 0.6667, 0.1292], ["N", 0.8333, 1.0, 0.1292], ["N", 0.6667, 0.1667, 0.1292], ["N", 0.8333, 0.5, 0.1292], ["N", 0.0, 0.8333, 0.1292], ["N", 1.0, 0.3333, 0.1292], ["Ga", 0.1667, 0.6667, 0.1725], ["Ga", 0.3333, 1.0, 0.1725], ["Ga", 0.1667, 0.1667, 0.1725], ["Ga", 0.3333, 0.5, 0.1725], ["Ga", 0.5, 0.8333, 0.1725], ["Ga", 0.5, 0.3333, 0.1725], ["Ga", 0.6667, 0.6667, 0.1725], ["Ga", 0.8333, 1.0, 0.1725], ["Ga", 0.6667, 0.1667, 0.1725], ["Ga", 0.8333, 0.5, 0.1725], ["Ga", 0.0, 0.8333, 0.1725], ["Ga", 1.0, 0.3333, 0.1725], ["N", 0.0, 0.5, 0.1866], ["N", 0.1667, 0.8333, 0.1866], ["N", 0.0, 0.0, 0.1866], ["N", 0.1667, 0.3333, 0.1866], ["N", 0.3333, 0.6667, 0.1866], ["N", 0.3333, 0.1667, 0.1866], ["N", 0.5, 0.5, 0.1866], ["N", 0.6667, 0.8333, 0.1866], ["N", 0.5, 0.0, 0.1866], ["N", 0.6667, 0.3333, 0.1866], ["N", 0.8333, 0.6667, 0.1866], ["N", 0.8333, 0.1667, 0.1866], ["Ga", 0.0, 0.5, 0.23], ["Ga", 0.1667, 0.8333, 0.23], ["Ga", 0.0, 0.0, 0.23], ["Ga", 0.1667, 0.3333, 0.23], ["Ga", 0.3333, 0.6667, 0.23], ["Ga", 0.3333, 0.1667, 0.23], ["Ga", 0.5, 0.5, 0.23], ["Ga", 0.6667, 0.8333, 0.23], ["Ga", 0.5, 0.0, 0.23], ["Ga", 0.6667, 0.3333, 0.23], ["Ga", 0.8333, 0.6667, 0.23], ["Ga", 0.8333, 0.1667, 0.23], ["N", 0.1667, 0.6667, 0.2441], ["N", 0.3333, 1.0, 0.2441], ["N", 0.1667, 0.1667, 0.2441], ["N", 0.3333, 0.5, 0.2441], ["N", 0.5, 0.8333, 0.2441], ["N", 0.5, 0.3333, 0.2441], ["N", 0.6667, 0.6667, 0.2441], ["N", 0.8333, 1.0, 0.2441], ["N", 0.6667, 0.1667, 0.2441], ["N", 0.8333, 0.5, 0.2441], ["N", 0.0, 0.8333, 0.2441], ["N", 1.0, 0.3333, 0.2441], ["H", 0.3333, 1.0, 0.2667], ["H", 0.1667, 0.1667, 0.2667], ["H", 0.3333, 0.5, 0.2667], ["H", 0.5, 0.8333, 0.2667], ["H", 0.6667, 0.6667, 0.2667], ["H", 0.6667, 0.1667, 0.2667], ["H", 0.8333, 0.5, 0.2667], ["H", 0.0, 0.8333, 0.2667], ["H", 1.0, 0.3333, 0.2667], ["O", 0.0233, 0.28, 0.7813], ["O", 0.2579, 0.4085, 0.8103], ["Al", 0.0579, 0.1267, 0.8784], ["Al", 0.0207, 0.967, 0.8306], ["Sc", 0.6942, 0.2923, 0.7449], ["O", 0.3539, 0.8155, 0.7378], ["Al", 0.8696, 0.8939, 0.7777], ["O", 0.8406, 0.7203, 0.7679], ["N", 0.6034, 0.8695, 0.7134], ["O", 0.672, 0.3253, 0.959], ["O", 0.1911, 0.8287, 0.9607], ["N", 0.9057, 0.987, 0.7246], ["Al", 0.4157, 0.413, 0.8209], ["Al", 0.6239, 0.4988, 0.6856], ["O", 0.5199, 0.131, 0.7189], ["O", 0.215, 0.2284, 0.901], ["Sc", 0.6137, 0.6727, 0.9404], ["O", 0.3076, 0.9589, 0.9056], ["Sc", 0.0003, 0.1459, 0.6912], ["O", 0.3327, 0.2378, 0.8057], ["Al", 0.0958, 0.6731, 0.9381], ["O", 0.2154, 0.3764, 0.6615], ["O", 0.8695, 0.4043, 0.7738], ["O", 0.153, 0.9164, 0.8278], ["Al", 0.5125, 0.8628, 0.9469], ["O", 0.7456, 0.9611, 0.8598], ["Al", 0.3614, 0.5354, 0.6734], ["O", 0.5122, 0.5301, 0.6597], ["O", 0.5137, 0.6613, 0.7625], ["O", 0.9246, 0.1281, 0.9013], ["Sc", 0.9577, 0.6112, 0.6885], ["O", 0.0522, 0.0337, 0.7849], ["Al", 0.5173, 0.3196, 0.947], ["Al", 0.3238, 0.9922, 0.9445], ["N", 0.0153, 0.0184, 0.9524], ["O", 0.4553, 0.3506, 0.7009], ["O", 0.3847, 0.7005, 0.6615], ["O", 0.3364, 0.8023, 0.8636], ["Al", 0.5402, 0.8684, 0.6754], ["O", 0.2011, 0.3528, 0.9554], ["O", 0.717, 0.4068, 0.8648], ["Al", 0.9022, 0.3066, 0.8026], ["O", 0.0678, 0.5907, 0.7252], ["O", 0.4638, 0.4012, 0.8572], ["O", 0.2467, 0.5146, 0.8632], ["O", 0.6763, 0.8486, 0.6591], ["Al", 0.6829, 0.526, 0.8445], ["Sc", 0.6362, 0.9948, 0.8042], ["O", 0.2913, 0.0778, 0.6578], ["N", 0.7822, 0.8361, 0.9172], ["O", 0.1251, 0.7826, 0.7741], ["O", 0.5668, 0.3527, 0.7624], ["O", 0.0202, 0.7559, 0.9174], ["O", 0.1045, 0.7937, 0.6624], ["O", 0.5267, 0.8859, 0.9095], ["O", 0.6331, 0.3219, 0.6615], ["O", 0.1164, 0.3169, 0.7173], ["Al", 0.8035, 0.8562, 0.8779], ["O", 0.4693, 0.9859, 0.9611], ["O", 0.6792, 0.1938, 0.9092], ["O", 0.1837, 0.1333, 0.7012], ["O", 0.7973, 0.6281, 0.6653], ["Al", 0.9139, 0.4831, 0.8593], ["O", 0.8634, 0.5796, 0.8291], ["O", 0.9502, 0.465, 0.6623], ["O", 0.5035, 0.3149, 0.9078], ["Sc", 0.7731, 0.1414, 0.8721], ["Al", 0.2535, 0.9182, 0.7975], ["Al", 0.9269, 0.828, 0.9352], ["Sc", 0.8447, 0.3221, 0.9315], ["O", 0.3646, 0.5436, 0.7121], ["O", 0.8438, 0.8549, 0.8162], ["Al", 0.1793, 0.4928, 0.8279], ["Sc", 0.9337, 0.6224, 0.7893], ["Sc", 0.6257, 0.5755, 0.7621], ["O", 0.852, 0.1678, 0.9562], ["O", 0.7544, 0.9575, 0.7739], ["N", 0.416, 0.6779, 0.9603], ["N", 0.3361, 0.1629, 0.9562], ["O", 0.5321, 0.4765, 0.9612], ["O", 0.6775, 0.8901, 0.9613], ["O", 0.6738, 0.6255, 0.7146], ["O", 0.4149, 0.9279, 0.8056], ["O", 0.7683, 0.1739, 0.8226], ["O", 0.3347, 0.0444, 0.7656], ["Al", 0.3916, 0.3767, 0.8922], ["O", 0.0665, 0.6444, 0.8703], ["Al", 0.1716, 0.7632, 0.7376], ["Sc", 0.1124, 0.0341, 0.7403], ["O", 0.8125, 0.7002, 0.9609], ["Al", 0.5969, 0.256, 0.885], ["Al", 0.7459, 0.0186, 0.7375], ["O", 0.8303, 0.2111, 0.723], ["Al", 0.148, 0.2267, 0.7996], ["N", 0.9998, 0.938, 0.8719], ["Al", 0.3779, 0.7763, 0.8263], ["Al", 0.3944, 0.2286, 0.7711], ["Al", 0.4471, 0.9489, 0.8865], ["Al", 0.4557, 0.9995, 0.7464], ["O", 0.0765, 0.1534, 0.8372], ["O", 0.2303, 0.6482, 0.8099], ["O", 0.5418, 0.0989, 0.8643], ["O", 0.2688, 0.25, 0.7515], ["Al", 0.2984, 0.5304, 0.937], ["O", 0.9902, 0.9756, 0.6636], ["O", 0.2049, 0.6142, 0.9196], ["Sc", 0.1237, 0.8484, 0.8766], ["O", 0.5433, 0.7938, 0.8218], ["Sc", 0.0173, 0.3808, 0.7419], ["Sc", 0.79, 0.2869, 0.6813], ["Sc", 0.4564, 0.1824, 0.6836], ["Al", 0.2157, 0.6328, 0.8806], ["Al", 0.6602, 0.7317, 0.826], ["O", 0.9888, 0.5168, 0.9577], ["O", 0.4207, 0.5227, 0.913], ["Al", 0.4564, 0.712, 0.7324], ["O", 0.1301, 0.8787, 0.7161], ["N", 0.5955, 0.551, 0.8101], ["Al", 0.1841, 0.1856, 0.9413], ["O", 0.7047, 0.686, 0.861], ["O", 0.8665, 0.1733, 0.6621], ["O", 0.5204, 0.0077, 0.662], ["O", 0.7794, 0.4271, 0.7101], ["O", 0.9155, 0.3725, 0.8887], ["Al", 0.1371, 0.9612, 0.679], ["Sc", 0.7643, 0.8165, 0.6967], ["Al", 0.8494, 0.0191, 0.9358], ["O", 0.9947, 0.4243, 0.8305], ["O", 0.6234, 0.0771, 0.7625], ["Al", 0.2886, 0.3296, 0.7158]]}, "structure_after_r2scan": {"lattice_angstrom": [[9.567, 5.524, 0.0], [-9.567, 5.524, 0.0], [0.0, 0.0, 45.176]], "sites_fractional": [["Ga", 0.9948, 0.4946, 0.6221], ["Ga", 0.1599, 0.8274, 0.6221], ["Ga", 0.994, 0.9939, 0.6214], ["Ga", 0.1728, 0.338, 0.6221], ["Ga", 0.338, 0.6727, 0.6202], ["Ga", 0.3218, 0.1534, 0.6193], ["Ga", 0.5025, 0.5014, 0.6203], ["Ga", 0.6676, 0.8328, 0.6192], ["Ga", 0.4995, 0.0006, 0.6208], ["Ga", 0.6605, 0.3292, 0.6191], ["Ga", 0.8277, 0.6622, 0.6242], ["Ga", 0.8365, 0.1646, 0.6211], ["N", 0.164, 0.6623, 0.6085], ["N", 0.329, 0.9905, 0.6059], ["N", 0.1608, 0.1646, 0.6074], ["N", 0.3371, 0.5047, 0.6066], ["N", 0.5019, 0.8362, 0.6058], ["N", 0.491, 0.3271, 0.6071], ["N", 0.6688, 0.6661, 0.6065], ["N", 0.8341, 0.9999, 0.6062], ["N", 0.6689, 0.1659, 0.6068], ["N", 0.8296, 0.4983, 0.6074], ["N", 0.9938, 0.8276, 0.6073], ["N", 0.0032, 0.334, 0.6075], ["Ga", 0.1662, 0.6662, 0.5643], ["Ga", 0.3328, 0.998, 0.5633], ["Ga", 0.1653, 0.1666, 0.5639], ["Ga", 0.3338, 0.5006, 0.5636], ["Ga", 0.5003, 0.834, 0.5632], ["Ga", 0.4985, 0.3327, 0.5635], ["Ga", 0.668, 0.6668, 0.5636], ["Ga", 0.834, 0.0005, 0.5634], ["Ga", 0.6672, 0.1661, 0.5636], ["Ga", 0.8334, 0.501, 0.564], ["Ga", 0.9986, 0.8321, 0.5642], ["Ga", 0.0008, 0.3338, 0.5642], ["N", 0.0, 0.5, 0.5494], ["N", 0.1667, 0.8333, 0.5494], ["N", 0.0, 0.0, 0.5494], ["N", 0.1667, 0.3333, 0.5494], ["N", 0.3333, 0.6667, 0.5494], ["N", 0.3333, 0.1667, 0.5494], ["N", 0.5, 0.5, 0.5494], ["N", 0.6667, 0.8333, 0.5494], ["N", 0.5, 0.0, 0.5494], ["N", 0.6667, 0.3333, 0.5494], ["N", 0.8333, 0.6667, 0.5494], ["N", 0.8333, 0.1667, 0.5494], ["Ga", 0.0, 0.5, 0.5061], ["Ga", 0.1667, 0.8333, 0.5061], ["Ga", 0.0, 0.0, 0.5061], ["Ga", 0.1667, 0.3333, 0.5061], ["Ga", 0.3333, 0.6667, 0.5061], ["Ga", 0.3333, 0.1667, 0.5061], ["Ga", 0.5, 0.5, 0.5061], ["Ga", 0.6667, 0.8333, 0.5061], ["Ga", 0.5, 0.0, 0.5061], ["Ga", 0.6667, 0.3333, 0.5061], ["Ga", 0.8333, 0.6667, 0.5061], ["Ga", 0.8333, 0.1667, 0.5061], ["N", 0.1667, 0.6667, 0.4919], ["N", 0.3333, 1.0, 0.4919], ["N", 0.1667, 0.1667, 0.4919], ["N", 0.3333, 0.5, 0.4919], ["N", 0.5, 0.8333, 0.4919], ["N", 0.5, 0.3333, 0.4919], ["N", 0.6667, 0.6667, 0.4919], ["N", 0.8333, 1.0, 0.4919], ["N", 0.6667, 0.1667, 0.4919], ["N", 0.8333, 0.5, 0.4919], ["N", 0.0, 0.8333, 0.4919], ["N", 1.0, 0.3333, 0.4919], ["Ga", 0.1667, 0.6667, 0.4486], ["Ga", 0.3333, 1.0, 0.4486], ["Ga", 0.1667, 0.1667, 0.4486], ["Ga", 0.3333, 0.5, 0.4486], ["Ga", 0.5, 0.8333, 0.4486], ["Ga", 0.5, 0.3333, 0.4486], ["Ga", 0.6667, 0.6667, 0.4486], ["Ga", 0.8333, 1.0, 0.4486], ["Ga", 0.6667, 0.1667, 0.4486], ["Ga", 0.8333, 0.5, 0.4486], ["Ga", 0.0, 0.8333, 0.4486], ["Ga", 1.0, 0.3333, 0.4486], ["N", 0.0, 0.5, 0.4344], ["N", 0.1667, 0.8333, 0.4344], ["N", 0.0, 0.0, 0.4344], ["N", 0.1667, 0.3333, 0.4344], ["N", 0.3333, 0.6667, 0.4344], ["N", 0.3333, 0.1667, 0.4344], ["N", 0.5, 0.5, 0.4344], ["N", 0.6667, 0.8333, 0.4344], ["N", 0.5, 0.0, 0.4344], ["N", 0.6667, 0.3333, 0.4344], ["N", 0.8333, 0.6667, 0.4344], ["N", 0.8333, 0.1667, 0.4344], ["Ga", 0.0, 0.5, 0.3911], ["Ga", 0.1667, 0.8333, 0.3911], ["Ga", 0.0, 0.0, 0.3911], ["Ga", 0.1667, 0.3333, 0.3911], ["Ga", 0.3333, 0.6667, 0.3911], ["Ga", 0.3333, 0.1667, 0.3911], ["Ga", 0.5, 0.5, 0.3911], ["Ga", 0.6667, 0.8333, 0.3911], ["Ga", 0.5, 0.0, 0.3911], ["Ga", 0.6667, 0.3333, 0.3911], ["Ga", 0.8333, 0.6667, 0.3911], ["Ga", 0.8333, 0.1667, 0.3911], ["N", 0.1667, 0.6667, 0.3769], ["N", 0.3333, 1.0, 0.3769], ["N", 0.1667, 0.1667, 0.3769], ["N", 0.3333, 0.5, 0.3769], ["N", 0.5, 0.8333, 0.3769], ["N", 0.5, 0.3333, 0.3769], ["N", 0.6667, 0.6667, 0.3769], ["N", 0.8333, 1.0, 0.3769], ["N", 0.6667, 0.1667, 0.3769], ["N", 0.8333, 0.5, 0.3769], ["N", 0.0, 0.8333, 0.3769], ["N", 1.0, 0.3333, 0.3769], ["H", 0.3333, 1.0, 0.3544], ["H", 0.1667, 0.1667, 0.3544], ["H", 0.3333, 0.5, 0.3544], ["H", 0.5, 0.8333, 0.3544], ["H", 0.6667, 0.6667, 0.3544], ["H", 0.6667, 0.1667, 0.3544], ["H", 0.8333, 0.5, 0.3544], ["H", 0.0, 0.8333, 0.3544], ["H", 1.0, 0.3333, 0.3544], ["Ga", 0.9993, 0.504, 0.9992], ["Ga", 0.1689, 0.8308, 0.0023], ["Ga", 0.0031, 0.0023, 0.9963], ["Ga", 0.1701, 0.3392, 0.9988], ["Ga", 0.3471, 0.6695, 0.9995], ["Ga", 0.3316, 0.1665, 0.9999], ["Ga", 0.5019, 0.4973, 0.0011], ["Ga", 0.6691, 0.8429, 0.002], ["Ga", 0.4989, 0.0046, 0.0025], ["Ga", 0.6714, 0.3354, 0.0001], ["Ga", 0.8295, 0.6698, 0.0001], ["Ga", 0.8359, 0.166, 0.9979], ["N", 0.1724, 0.6642, 0.0136], ["N", 0.3312, 0.0018, 0.0154], ["N", 0.166, 0.17, 0.013], ["N", 0.3354, 0.498, 0.0147], ["N", 0.5023, 0.8404, 0.016], ["N", 0.5014, 0.3297, 0.0148], ["N", 0.6633, 0.6707, 0.0147], ["N", 0.8411, 0.0048, 0.014], ["N", 0.6715, 0.1683, 0.0138], ["N", 0.834, 0.5047, 0.0141], ["N", 0.0021, 0.8358, 0.0134], ["N", 0.0012, 0.3366, 0.0123], ["Ga", 0.1676, 0.6656, 0.0571], ["Ga", 0.3331, 0.0007, 0.0581], ["Ga", 0.166, 0.1669, 0.0566], ["Ga", 0.3333, 0.4994, 0.0575], ["Ga", 0.4999, 0.8338, 0.0583], ["Ga", 0.5001, 0.3325, 0.0576], ["Ga", 0.666, 0.6671, 0.0576], ["Ga", 0.8354, 0.0014, 0.0571], ["Ga", 0.668, 0.1671, 0.0572], ["Ga", 0.8334, 0.5008, 0.0573], ["Ga", 0.9999, 0.8344, 0.0569], ["Ga", 0.0003, 0.3337, 0.0564], ["N", 0.0, 0.5, 0.0717], ["N", 0.1667, 0.8333, 0.0717], ["N", 0.0, 0.0, 0.0717], ["N", 0.1667, 0.3333, 0.0717], ["N", 0.3333, 0.6667, 0.0717], ["N", 0.3333, 0.1667, 0.0717], ["N", 0.5, 0.5, 0.0717], ["N", 0.6667, 0.8333, 0.0717], ["N", 0.5, 0.0, 0.0717], ["N", 0.6667, 0.3333, 0.0717], ["N", 0.8333, 0.6667, 0.0717], ["N", 0.8333, 0.1667, 0.0717], ["Ga", 0.0, 0.5, 0.115], ["Ga", 0.1667, 0.8333, 0.115], ["Ga", 0.0, 0.0, 0.115], ["Ga", 0.1667, 0.3333, 0.115], ["Ga", 0.3333, 0.6667, 0.115], ["Ga", 0.3333, 0.1667, 0.115], ["Ga", 0.5, 0.5, 0.115], ["Ga", 0.6667, 0.8333, 0.115], ["Ga", 0.5, 0.0, 0.115], ["Ga", 0.6667, 0.3333, 0.115], ["Ga", 0.8333, 0.6667, 0.115], ["Ga", 0.8333, 0.1667, 0.115], ["N", 0.1667, 0.6667, 0.1292], ["N", 0.3333, 1.0, 0.1292], ["N", 0.1667, 0.1667, 0.1292], ["N", 0.3333, 0.5, 0.1292], ["N", 0.5, 0.8333, 0.1292], ["N", 0.5, 0.3333, 0.1292], ["N", 0.6667, 0.6667, 0.1292], ["N", 0.8333, 1.0, 0.1292], ["N", 0.6667, 0.1667, 0.1292], ["N", 0.8333, 0.5, 0.1292], ["N", 0.0, 0.8333, 0.1292], ["N", 1.0, 0.3333, 0.1292], ["Ga", 0.1667, 0.6667, 0.1725], ["Ga", 0.3333, 1.0, 0.1725], ["Ga", 0.1667, 0.1667, 0.1725], ["Ga", 0.3333, 0.5, 0.1725], ["Ga", 0.5, 0.8333, 0.1725], ["Ga", 0.5, 0.3333, 0.1725], ["Ga", 0.6667, 0.6667, 0.1725], ["Ga", 0.8333, 1.0, 0.1725], ["Ga", 0.6667, 0.1667, 0.1725], ["Ga", 0.8333, 0.5, 0.1725], ["Ga", 0.0, 0.8333, 0.1725], ["Ga", 1.0, 0.3333, 0.1725], ["N", 0.0, 0.5, 0.1866], ["N", 0.1667, 0.8333, 0.1866], ["N", 0.0, 0.0, 0.1866], ["N", 0.1667, 0.3333, 0.1866], ["N", 0.3333, 0.6667, 0.1866], ["N", 0.3333, 0.1667, 0.1866], ["N", 0.5, 0.5, 0.1866], ["N", 0.6667, 0.8333, 0.1866], ["N", 0.5, 0.0, 0.1866], ["N", 0.6667, 0.3333, 0.1866], ["N", 0.8333, 0.6667, 0.1866], ["N", 0.8333, 0.1667, 0.1866], ["Ga", 0.0, 0.5, 0.23], ["Ga", 0.1667, 0.8333, 0.23], ["Ga", 0.0, 0.0, 0.23], ["Ga", 0.1667, 0.3333, 0.23], ["Ga", 0.3333, 0.6667, 0.23], ["Ga", 0.3333, 0.1667, 0.23], ["Ga", 0.5, 0.5, 0.23], ["Ga", 0.6667, 0.8333, 0.23], ["Ga", 0.5, 0.0, 0.23], ["Ga", 0.6667, 0.3333, 0.23], ["Ga", 0.8333, 0.6667, 0.23], ["Ga", 0.8333, 0.1667, 0.23], ["N", 0.1667, 0.6667, 0.2441], ["N", 0.3333, 1.0, 0.2441], ["N", 0.1667, 0.1667, 0.2441], ["N", 0.3333, 0.5, 0.2441], ["N", 0.5, 0.8333, 0.2441], ["N", 0.5, 0.3333, 0.2441], ["N", 0.6667, 0.6667, 0.2441], ["N", 0.8333, 1.0, 0.2441], ["N", 0.6667, 0.1667, 0.2441], ["N", 0.8333, 0.5, 0.2441], ["N", 0.0, 0.8333, 0.2441], ["N", 1.0, 0.3333, 0.2441], ["H", 0.3333, 1.0, 0.2667], ["H", 0.1667, 0.1667, 0.2667], ["H", 0.3333, 0.5, 0.2667], ["H", 0.5, 0.8333, 0.2667], ["H", 0.6667, 0.6667, 0.2667], ["H", 0.6667, 0.1667, 0.2667], ["H", 0.8333, 0.5, 0.2667], ["H", 0.0, 0.8333, 0.2667], ["H", 1.0, 0.3333, 0.2667], ["O", 0.0087, 0.2754, 0.7819], ["O", 0.2437, 0.4018, 0.8111], ["Al", 0.0482, 0.1235, 0.8789], ["Al", 0.0081, 0.9625, 0.8316], ["Sc", 0.6766, 0.289, 0.7446], ["O", 0.3371, 0.8089, 0.7382], ["Al", 0.8538, 0.8877, 0.7798], ["O", 0.8251, 0.7173, 0.7693], ["N", 0.5896, 0.8653, 0.7139], ["O", 0.6663, 0.3239, 0.9591], ["O", 0.1857, 0.8269, 0.961], ["N", 0.892, 0.9913, 0.7236], ["Al", 0.4021, 0.4062, 0.8211], ["Al", 0.6258, 0.4951, 0.6897], ["O", 0.5022, 0.1241, 0.7197], ["O", 0.2063, 0.2242, 0.9015], ["Sc", 0.6081, 0.6716, 0.94], ["O", 0.3003, 0.9554, 0.906], ["Sc", 0.993, 0.1463, 0.6901], ["O", 0.3174, 0.2309, 0.8059], ["Al", 0.0887, 0.6713, 0.9384], ["O", 0.2148, 0.3716, 0.6619], ["O", 0.8533, 0.4004, 0.7743], ["O", 0.1403, 0.9126, 0.8283], ["Al", 0.5066, 0.8606, 0.9469], ["O", 0.7312, 0.9543, 0.8612], ["Al", 0.3621, 0.5306, 0.6738], ["O", 0.5154, 0.5275, 0.661], ["O", 0.4959, 0.6576, 0.7634], ["O", 0.916, 0.1274, 0.9015], ["Sc", 0.9644, 0.632, 0.6878], ["O", 0.0365, 0.0279, 0.7853], ["Al", 0.5115, 0.318, 0.947], ["Al", 0.3183, 0.9899, 0.9446], ["N", 0.0099, 0.0175, 0.9528], ["O", 0.4465, 0.3443, 0.7013], ["O", 0.3803, 0.6937, 0.6616], ["O", 0.3249, 0.7943, 0.864], ["Al", 0.5295, 0.8646, 0.6756], ["O", 0.1975, 0.3521, 0.9559], ["O", 0.7039, 0.3991, 0.8648], ["Al", 0.8857, 0.3018, 0.8028], ["O", 0.048, 0.5847, 0.7258], ["O", 0.4514, 0.3939, 0.8572], ["O", 0.2274, 0.5033, 0.8643], ["O", 0.6696, 0.8517, 0.6593], ["Al", 0.6683, 0.5189, 0.8449], ["Sc", 0.6217, 0.9892, 0.8041], ["O", 0.2871, 0.0839, 0.6581], ["N", 0.7757, 0.8349, 0.918], ["O", 0.1094, 0.7762, 0.7749], ["O", 0.5505, 0.3483, 0.7629], ["O", 0.0139, 0.7551, 0.9179], ["O", 0.108, 0.8015, 0.6621], ["O", 0.5175, 0.8809, 0.9097], ["O", 0.6331, 0.3078, 0.6599], ["O", 0.1045, 0.3129, 0.7173], ["Al", 0.7923, 0.8509, 0.8786], ["O", 0.4634, 0.9834, 0.9615], ["O", 0.6701, 0.1891, 0.9092], ["O", 0.1715, 0.1275, 0.7017], ["O", 0.7992, 0.6359, 0.6662], ["Al", 0.9011, 0.4801, 0.8597], ["O", 0.8505, 0.5762, 0.8299], ["O", 0.955, 0.4786, 0.6631], ["O", 0.4952, 0.3109, 0.908], ["Sc", 0.7614, 0.1353, 0.8721], ["Al", 0.2389, 0.913, 0.7979], ["Al", 0.9209, 0.8272, 0.9357], ["Sc", 0.8359, 0.3202, 0.9316], ["O", 0.3562, 0.5367, 0.7125], ["O", 0.8295, 0.8515, 0.8181], ["Al", 0.1631, 0.4839, 0.8287], ["Sc", 0.9165, 0.6164, 0.7899], ["Sc", 0.6081, 0.5723, 0.7631], ["O", 0.8474, 0.1674, 0.9567], ["O", 0.7416, 0.953, 0.774], ["N", 0.4111, 0.6758, 0.9604], ["N", 0.3308, 0.1608, 0.9567], ["O", 0.5278, 0.4753, 0.9613], ["O", 0.6717, 0.8897, 0.9616], ["O", 0.6646, 0.6288, 0.7162], ["O", 0.3996, 0.9208, 0.8058], ["O", 0.7544, 0.1668, 0.8228], ["O", 0.3204, 0.0376, 0.7661], ["Al", 0.3822, 0.3715, 0.8923], ["O", 0.0546, 0.6415, 0.8705], ["Al", 0.1547, 0.7569, 0.7385], ["Sc", 0.092, 0.0288, 0.7403], ["O", 0.8075, 0.6992, 0.9613], ["Al", 0.5852, 0.2488, 0.885], ["Al", 0.7322, 0.0157, 0.7378], ["O", 0.8178, 0.2197, 0.7234], ["Al", 0.1334, 0.2208, 0.8003], ["N", 0.9892, 0.9343, 0.8729], ["Al", 0.3646, 0.7698, 0.8264], ["Al", 0.3781, 0.2216, 0.7712], ["Al", 0.4366, 0.9411, 0.8865], ["Al", 0.4409, 0.9929, 0.7468], ["O", 0.0626, 0.1483, 0.8379], ["O", 0.2162, 0.6398, 0.8108], ["O", 0.5299, 0.0914, 0.8645], ["O", 0.2533, 0.2436, 0.7516], ["Al", 0.2923, 0.5292, 0.9368], ["O", 0.9869, 0.9782, 0.6628], ["O", 0.1977, 0.6132, 0.92], ["Sc", 0.1146, 0.8459, 0.8769], ["O", 0.531, 0.7899, 0.8225], ["Sc", 0.0063, 0.3761, 0.7429], ["Sc", 0.7957, 0.3021, 0.6816], ["Sc", 0.4565, 0.1802, 0.6829], ["Al", 0.2012, 0.6261, 0.8809], ["Al", 0.6457, 0.7257, 0.8274], ["O", 0.9828, 0.5158, 0.9582], ["O", 0.413, 0.5183, 0.9131], ["Al", 0.4429, 0.707, 0.7326], ["O", 0.1066, 0.8666, 0.716], ["N", 0.5819, 0.5467, 0.8109], ["Al", 0.1783, 0.184, 0.9417], ["O", 0.6911, 0.6789, 0.8622], ["O", 0.8598, 0.1784, 0.662], ["O", 0.504, 0.9991, 0.6618], ["O", 0.743, 0.4268, 0.7086], ["O", 0.907, 0.3771, 0.8901], ["Al", 0.1323, 0.9658, 0.679], ["Sc", 0.7523, 0.8151, 0.6969], ["Al", 0.8433, 0.0188, 0.9361], ["O", 0.9787, 0.4171, 0.8311], ["O", 0.6105, 0.0724, 0.7624], ["Al", 0.2783, 0.324, 0.7157]]}, "definitions": "The barrier for holes is the channel's valence edge less the insulator's, and that for electrons is the insulator's conduction edge less the channel's. By our own rule, the glass's valence edge passes over one filled level for every 20 anions, which in oxides usually puts it 0.2 to 0.7 eV under the highest, and with nitrogen can put it further. Its conduction edge passes over up to as many empty levels that are spread over fewer than ten atoms.", "run_times": ["r²SCAN and HSE06 on the channel's crystal (4 atoms): 11 s on 16 vCPUs (Intel Xeon).", "melt, quench and vibrations of the glass with PET-MAD, 6 runs (119 atoms): 2,479 to 2,746 s each on 4 vCPUs (AMD EPYC).", "r²SCAN relaxation of the glass in the DFT code, 6 runs (119 atoms): 122 to 340 s each on 16 vCPUs (AMD EPYC, Intel Xeon).", "levels of the glass in the DFT code, once with HSE06 and twice with dielectric-dependent PBE0, 6 runs (119 atoms): 233 to 469 s each on 16 vCPUs (AMD EPYC, Intel Xeon).", "melt and quench of the insulator on the channel with PET-MAD, 10 runs (298 atoms): 1,016 to 2,719 s each on 16 vCPUs (AMD EPYC, Intel Xeon).", "r²SCAN relaxation of the stack in the DFT code, 10 runs (388 atoms): 263 to 767 s each on 16 vCPUs (AMD EPYC, Intel Xeon)."]}